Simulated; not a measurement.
{"formula": "Ru2TiGe", "space_group": "Fm-3m", "property": "relaxed structure and ground state", "method": {"name": "HSEsol", "program": "dft", "in_general": "The crystal is relaxed with density functional theory in a plane-wave PAW code, using HSEsol, a hybrid of PBEsol with a quarter of exact exchange at short range, with spin. DFT starts from a learned potential's guess (PET-MAD or PET-OMat) where that lies near the starting structure, and from the starting structure too where the guess goes far. A few collinear magnetic orders are tried wherever a moment survives, and the relaxation keeps the starting symmetry unless such an order lowers it. All this is at 0 K, for perfectly ordered crystals, without zero-point energy, spin–orbit coupling, a Hubbard U or long-range dispersion forces. Here r²SCAN relaxes each crystal first and searches its magnetic orders. HSEsol then relaxes it again on a coarser k-mesh, and its energy is corrected to the usual mesh by the change that r²SCAN shows between the two. In HSE06, where we tested it, that leaves an error of about 2 meV per atom in an insulator, and up to 20 in a metal. Where both functionals give a crystal no moments and a gap of over 0.15 eV, and r²SCAN shows that the coarser mesh displaces its structure, that is corrected in the same way.", "caveats": ["HSEsol keeps HSE06's screening length, which HSE06's authors chose partly by its agreement with 13 solids' measured band gaps, and this crystal may have been among them."]}, "structure": {"cell": {"a": 5.973}, "sites": [["Ru", "8c", 0.25, 0.25, 0.25], ["Ti", "4a", 0, 0, 0], ["Ge", "4b", 0.5, 0.5, 0.5]], "relaxed_in": "HSEsol", "starting_structure": "a calculated one from the Materials Cloud three-dimensional crystals database, as copied in the data set Massive Atomic Diversity", "before_relaxation": {"space_group": "Fm-3m", "cell": {"a": 6.007}, "sites": [["Ru", "8c", 0.25, 0.25, 0.25], ["Ti", "4a", 0, 0, 0], ["Ge", "4b", 0.5, 0.5, 0.5]]}}, "values": {"volume_Å3_per_atom": 13.32, "density_g_per_cm3": 10.06, "formation_energy_eV_per_atom": -1.005, "band_gap_eV": 0.59, "least_direct_gap_eV": 0.93, "magnetic_order": "none"}, "notes_on_the_results": {"notes": ["Relaxed Ru₂TiGe: space group Fm-3m, 4 atoms in the primitive cell, 13.32 Å³ per atom, 10.06 g/cm³", "Neighbours: Ru has 4 Ti at 2.59 Å, 4 Ge at 2.59 Å and 6 Ru at 2.99 Å. Ti has 8 Ru at 2.59 Å and 6 Ge at 2.99 Å. Ge has 8 Ru at 2.59 Å and 6 Ti at 2.99 Å.", "Formation energy: −1.005 eV per atom, from hcp Ru (space group P6_3/mmc), ω-Ti (space group P6/mmm, ferrimagnetic in the lowest state that our search found in HSEsol, unlike the real metal; HSEsol puts this form 27 meV per atom lower than hcp Ti) and Ge (space group Fd-3m).", "Magnetism: no moments. No lower state with moments came from a search in r²SCAN, or from a start with high spins in HSEsol.", "r²SCAN had relaxed the crystal to 13.77 Å³ per atom.", "Band gap (HSEsol): 0.59 eV, indirect, from Γ to X. The least direct gap is 0.93 eV, at Γ. On this structure r²SCAN has no gap."]}, "run_times": {"this_calculation": ["r²SCAN single point, 7 runs (4 atoms): from 2 s (8×8×8 k-mesh, light settings) to 7 s (6×6×6 k-mesh, spin-polarised) on 4 vCPUs, summing to 32 s.", "r²SCAN relaxation, 2 runs (4 atoms, 4 steps): 7 s (9×9×9 k-mesh) and 14 s (16×16×16 k-mesh) on 4 vCPUs (Intel Xeon).", "HSEsol single point, 3 runs (4 atoms, 432 k-points): from 15 s to 37 s (spin-polarised) on 16 vCPUs (AMD EPYC), summing to 88 s.", "HSEsol relaxation (4 atoms, 432 k-points, 5 steps): 1.8 min on 16 vCPUs (AMD EPYC).", "r²SCAN single point with band energies, 3 runs (4 atoms, 9×9×9 k-mesh): from 3 s (bands at 5 k-points) to 5 s (bands at 413 k-points) on 4 vCPUs (AMD EPYC), summing to 12 s.", "HSEsol single point with band energies, 2 runs (4 atoms, 7×7×7 k-mesh): 11 s (bands at 1 k-point) and 19 s (bands at 2 k-points) on 16 vCPUs (AMD EPYC).", "Together these used 64 vCPU-minutes."]}}